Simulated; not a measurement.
{"subject": "A step of wet etching: the Ti–N bond of TiF₃–NHTi(OH)₃, attacked in water by HF with H₃O⁺, with 3 further water molecules", "context": "The cluster is a free molecule that stands for one site of the oxidised surface of a nitride of Ti, with no lattice to hold it. A metal starts with at most four neighbours here, fewer than it has in many solids, and so may react far more easily than its film. Its levels include its uptake of water, which is taken to be fast, so they aren't like for like with a nonmetal's. It can take up only the case's own few waters, which it shares with any second metal, so it may still have too few. The etchant is met in acidified HF. Clusters and etchants are crossed systematically, so this needn't be a workable etch, and one step's rate isn't a film's etch rate.", "cluster_smiles": "[OH][Ti]([OH])([OH])[NH:2][Ti:1]([F])([F])[F]", "etchant_smiles": "[FH:3].[OH3+]", "numbered_atoms": "1 is the centre, 2 leaves it, and 3 or an atom like it attacks. Protons on N, O, S and halogens are free to move, so the names are of the starting forms.", "total_charge": 1, "method": {"search": "A learned potential (OrbMol-v2), with a correction for the solvent that we fitted to DFT, searched at random for the complexes, intermediates and saddles, with protons passing directly or by way of the other molecules. It kept only paths on which the named etchant breaks the named bond, though a water may bind the centre too, and which leave the cluster's other bonds whole. So an attack by another of the molecules, on another bond or on a capping group may be faster. It also left out structures with a further bridge to a metal, which can be much lower. Most of that search ran on a quicker network that we taught to copy the potential, which then refined the lowest. A second search tried more of the waters on each metal, and other ways of sharing them and their protons, at the minima and saddles of the likelier paths, and a third did so again at those that then seemed to decide the barrier. DFT converged those that seemed clearly lower, and ωB97M-V chose among them. B3LYP-D4 binds each of a metal's ligands about 10 kJ/mol more weakly than ωB97M-V. That, and its liking for H₃O⁺, were then allowed for in choosing those forms, the paths and the side wells. All structures are closed shells, so no path by way of radicals, or of the solid's own electrons and holes, was searched.", "structures_and_vibrations": "B3LYP-D4 in PySCF, in a C-PCM continuum of water with SMD's radii (but at least 2 Å for metals), then converged the lowest candidates, followed each saddle downhill to both its ends by relaxations in short steps, and gave the vibrations, by differences of its forces. Its basis is def2-SVP on H to F, and def2-TZVP on heavier atoms without the main groups' f functions, with diffuse functions on N, chalcogens and halogens. Every structure, vibration and energy here is from DFT or beyond. ", "energies": "Final energies are single points by PySCF, in the def2-TZVPD basis with density fitting, in SMD's continuum of water at 25 °C, with SMD18's radii for Br and I and at least 2 Å for each metal. Elements past Kr have def2's scalar-relativistic core potentials, and there is no other relativity, no spin–orbit coupling and no counterpoise correction. The second continuum is C-PCM, with 1.2 times the van der Waals radii (1.32 Å for H, and at least 2.4 Å for metals) and no surface tensions. The values in a vacuum are on the same structures. There most ions with two or more negative charges don't bind their last electrons, which only the basis holds in. CCSD(T) is a composite estimate of its basis limit in a vacuum, with ωB97M-V's solvation energy added: Hartree–Fock in quadruple zeta, MP2's correlation extrapolated from triple and quadruple zeta (both by PySCF), and Psi4's DLPNO-CCSD(T) less its local MP2 in triple zeta, with its normal cut-offs, but for a tight one on pairs and looser ones on triples. The bases are jun-cc-pV(n+d)Z for H, B to F and Al to Cl, cc-pwCVnZ for the d block, and aug-cc-pwCVnZ less its highest diffuse shell for the heavier p block, with core potentials from Cu on. The d block's outer cores and the heavier p block's d shells are correlated, and other cores are frozen. On 14 small reactions of ours, the local approximation was 0.014 eV (0.6% of their mean size) from canonical CCSD(T) on average, and at most 0.04 eV (3%), and bound every complex a little too weakly.", "charges_and_bond_orders": "Charges, Wiberg's bond orders (both in intrinsic atomic orbitals) and frontier levels are ωB97M-V's in SMD. Atoms are numbered by their lines in that point's own structure, and angles are in degrees.", "free_energies": "A free energy adds to each method's energy the zero-point and thermal terms of a rigid rotor and harmonic oscillator, with Grimme's free-rotor entropy for soft modes, at 1 mol/L. Each state is the lowest arrangement that was found for it, with no symmetry number or entropy of conformers, so values are for one bond. Changes of conformer and of hydrogen bonds, the moves of protons away from an intermediate's centre or within the reactants' and products' complexes, and a metal's uptake of water are all taken to be fast.", "barriers_and_rates": "The barrier is the largest rise in free energy along the path, from the separate reactants, their complex, or any intermediate that is reached before that rise's top. B3LYP-D4, with estimated thermal terms, judges which minima off the path are so reached. But where such a minimum seemed deep enough to raise the barrier, and its way in lay within about 30 kJ/mol of that top, ωB97M-V at 25 °C settles it for all methods. Every method's barrier is along the path that is lowest by ωB97M-V, which needn't be its own lowest. Rates are Eyring's, with no tunnelling or recrossing. The continuum is that of pure water at 25 °C at every temperature, which is a rough stand-in for a hot or concentrated bath, and its own entropy is counted in the energy. Bringing molecules together costs a gas's entropy here, so a barrier from the separate reactants probably grows too fast with temperature, by roughly 15 kJ/mol in 100 K, and these rates give no reliable activation energy."}, "known_errors": "These calculations missed their check against measurements, in every method. On 31 measured rates of molecules in water, ωB97M-V's barriers are 13 kJ/mol (17%) off on average, which is over a hundredfold in rate. It orders 49 of 53 clearly different pairs of molecules' rates rightly, but its differences are about as far off as the measured ones are large. Against 19 etch rates of Si, Ge and their compounds, each taken as one site's barrier, it's 27 kJ/mol (30%) off, and orders only 16 of 21 clear pairs rightly, so it doesn't predict selectivities. Its 22 activation energies are 30 kJ/mol (51%) too low on average. No molecule tested an oxidation, fluoride's attack on Si, or any bond of Si or Ge but Si–O, and nothing tested HfO₂, ZrO₂, a low-k film or any III–V compound but AlN. For metals, ωB97M-V's barriers are 15 kJ/mol (29%) too low on average for eight exchanges on dissolved Al and Ga. Against nine etch rates of metals' oxides they are 44 (54%) too low, and order only 8 of 14 clear pairs rightly. In our own tests, three new searches in place of the one, with an earlier and less thorough way of following them up, moved 102 barriers by 4 kJ/mol (6%) on average, 13 of them by over 10, and by at most 26. Converging and vibrating the structures again in a triple-zeta basis on every atom moved 21 smaller cases' barriers by 1.2 kJ/mol (1.4%) on average, and by at most 4. The forces leave out the grid's response. Adding it, on a finer grid, moved 34 structures' free energies by 0.3 kJ/mol on average (0.4% of a typical barrier), and by at most 3.", "separate_reactants": {"about": "The zero of every level is the cluster alone at 1 mol/L, and the etchant together with its waters at 1 mol/L, each in the continuum. That leaves out the coming together of HF and H₃O⁺ from a dilute bath, whose free energy is +21 kJ/mol by ωB97M-V at 1 mol/L, from three waters round each. Its metal has taken up no more water there, so the other levels include any that it then binds.", "cluster": {"centre": "Ti6", "centre's_charge": 1.63, "centre's_neighbours": [{"atoms": "Ti6–N5", "group": "NH(Ti), which leaves", "length_ang": 1.831, "bond_order": 1.19, "charge": -0.93, "hydrogen_bonds_accepted": 0}, {"atoms": "Ti6–F7", "group": "F", "length_ang": 1.799, "bond_order": 0.78, "charge": -0.51, "hydrogen_bonds_accepted": 0, "angle_from_the_leaving_atom": 109}, {"atoms": "Ti6–F8", "group": "F", "length_ang": 1.783, "bond_order": 0.84, "charge": -0.48, "hydrogen_bonds_accepted": 0, "angle_from_the_leaving_atom": 107}, {"atoms": "Ti6–F9", "group": "F", "length_ang": 1.797, "bond_order": 0.79, "charge": -0.51, "hydrogen_bonds_accepted": 0, "angle_from_the_leaving_atom": 110}], "highest_filled_eV": -10.385, "lowest_empty_eV": 0.105}, "etchant_with_its_waters": {"molecules": "HF + H₃O⁺ + 3 H₂O", "highest_filled_eV": -12.274, "imaginary_modes_counted_as_real_per_cm": ["30i"]}}, "mechanism": "binding first: the metal takes a new group, beside its waters or in place of one, and the bond breaks afterwards", "lowest_path_found": [{"point": "the reactants' complex", "molecules": "Ti₂H₁₃NO₇F₃⁺ + HF", "free_energy_at_25_C_kJ_per_mol": {"ωB97M-V": -95.2, "PBE0-D3(BJ)": -63.9, "r²SCAN-D4": -76.6, "LC-ωPBE-D3(BJ)": -91.8, "ωB97M-V in C-PCM": -99.3}, "energy_without_thermal_terms_by_ωB97M-V_kJ_per_mol": -187.5, "centre": "Ti6", "centre's_charge": 1.66, "centre's_neighbours": [{"atoms": "Ti6–N5", "group": "NH₂(Ti), which leaves", "length_ang": 2.115, "bond_order": 0.52, "charge": -0.93, "hydrogen_bonds_accepted": 0}, {"atoms": "Ti6–F7", "group": "F", "length_ang": 1.798, "bond_order": 0.83, "charge": -0.48, "hydrogen_bonds_accepted": 0, "angle_from_the_leaving_atom": 93}, {"atoms": "Ti6–F8", "group": "F", "length_ang": 1.797, "bond_order": 0.84, "charge": -0.47, "hydrogen_bonds_accepted": 0, "angle_from_the_leaving_atom": 92}, {"atoms": "Ti6–F9", "group": "F", "length_ang": 1.82, "bond_order": 0.78, "charge": -0.5, "hydrogen_bonds_accepted": 0, "angle_from_the_leaving_atom": 161}, {"atoms": "Ti6–O11", "group": "OH₂", "length_ang": 2.105, "bond_order": 0.37, "charge": -0.7, "hydrogen_bonds_accepted": 0, "angle_from_the_leaving_atom": 79}, {"atoms": "Ti6–O12", "group": "OH₂", "length_ang": 2.148, "bond_order": 0.32, "charge": -0.72, "hydrogen_bonds_accepted": 0, "angle_from_the_leaving_atom": 86}]}, {"point": "saddle 1", "what": "Between the two ends of its descents, Ti6–F10 forms.", "unstable_mode_per_cm": "82i", "that_mode_mostly_changes": ["Ti6–F10"], "free_energy_at_25_C_kJ_per_mol": {"ωB97M-V": -78.9, "PBE0-D3(BJ)": -50.1, "r²SCAN-D4": -61.9, "LC-ωPBE-D3(BJ)": -74.5, "ωB97M-V in C-PCM": -78.1}, "energy_without_thermal_terms_by_ωB97M-V_kJ_per_mol": -163.2, "centre": "Ti6", "centre's_charge": 1.62, "centre's_neighbours": [{"atoms": "Ti6–N5", "group": "NH₂(Ti), which leaves", "length_ang": 2.14, "bond_order": 0.46, "charge": -0.92, "hydrogen_bonds_accepted": 0}, {"atoms": "Ti6–F7", "group": "F", "length_ang": 1.862, "bond_order": 0.64, "charge": -0.54, "hydrogen_bonds_accepted": 1, "angle_from_the_leaving_atom": 84}, {"atoms": "Ti6–F8", "group": "F", "length_ang": 1.838, "bond_order": 0.73, "charge": -0.53, "hydrogen_bonds_accepted": 0, "angle_from_the_leaving_atom": 164}, {"atoms": "Ti6–F9", "group": "F", "length_ang": 1.84, "bond_order": 0.69, "charge": -0.52, "hydrogen_bonds_accepted": 1, "angle_from_the_leaving_atom": 84}, {"atoms": "Ti6–F10", "group": "FH", "length_ang": 2.945, "bond_order": 0.05, "charge": -0.55, "hydrogen_bonds_accepted": 0, "angle_from_the_leaving_atom": 94}, {"atoms": "Ti6–O12", "group": "OH", "length_ang": 1.78, "bond_order": 1.13, "charge": -0.71, "hydrogen_bonds_accepted": 0, "angle_from_the_leaving_atom": 95}], "other_imaginary_modes_counted_as_real_per_cm": ["30i"]}, {"point": "intermediate 1", "what": "an intermediate with the bond whole, and a new group other than water on the metal", "molecules": "Ti₂H₁₂NO₆F₄⁺ + H₂O", "free_energy_at_25_C_kJ_per_mol": {"ωB97M-V": -87.0, "PBE0-D3(BJ)": -55.9, "r²SCAN-D4": -72.0, "LC-ωPBE-D3(BJ)": -80.2, "ωB97M-V in C-PCM": -85.6}, "energy_without_thermal_terms_by_ωB97M-V_kJ_per_mol": -173.2, "centre": "Ti6", "centre's_charge": 1.6, "centre's_neighbours": [{"atoms": "Ti6–N5", "group": "NH₂(Ti), which leaves", "length_ang": 2.17, "bond_order": 0.44, "charge": -0.92, "hydrogen_bonds_accepted": 0}, {"atoms": "Ti6–F7", "group": "F", "length_ang": 1.868, "bond_order": 0.64, "charge": -0.54, "hydrogen_bonds_accepted": 1, "angle_from_the_leaving_atom": 83}, {"atoms": "Ti6–F8", "group": "F", "length_ang": 1.837, "bond_order": 0.73, "charge": -0.53, "hydrogen_bonds_accepted": 0, "angle_from_the_leaving_atom": 163}, {"atoms": "Ti6–F9", "group": "F", "length_ang": 1.851, "bond_order": 0.68, "charge": -0.53, "hydrogen_bonds_accepted": 1, "angle_from_the_leaving_atom": 84}, {"atoms": "Ti6–F10", "group": "FH", "length_ang": 2.467, "bond_order": 0.13, "charge": -0.53, "hydrogen_bonds_accepted": 0, "angle_from_the_leaving_atom": 88}, {"atoms": "Ti6–O12", "group": "OH", "length_ang": 1.784, "bond_order": 1.12, "charge": -0.71, "hydrogen_bonds_accepted": 0, "angle_from_the_leaving_atom": 95}]}, {"point": "saddle 2", "what": "Between the two ends of its descents, H25 moves from F10 to O14.", "unstable_mode_per_cm": "126i", "that_mode_mostly_changes": ["O14–H25", "F10–H25", "Ti6–F10"], "free_energy_at_25_C_kJ_per_mol": {"ωB97M-V": -90.9, "PBE0-D3(BJ)": -60.0, "r²SCAN-D4": -79.5, "LC-ωPBE-D3(BJ)": -83.0, "ωB97M-V in C-PCM": -88.3}, "energy_without_thermal_terms_by_ωB97M-V_kJ_per_mol": -176.1, "note": "By ωB97M-V, with the thermal terms, it lies under a neighbouring minimum, and so is no barrier from that side.", "centre": "Ti6", "centre's_charge": 1.6, "centre's_neighbours": [{"atoms": "Ti6–N5", "group": "NH₂(Ti), which leaves", "length_ang": 2.2, "bond_order": 0.41, "charge": -0.91, "hydrogen_bonds_accepted": 0}, {"atoms": "Ti6–F7", "group": "F", "length_ang": 1.877, "bond_order": 0.62, "charge": -0.55, "hydrogen_bonds_accepted": 1, "angle_from_the_leaving_atom": 83}, {"atoms": "Ti6–F8", "group": "F", "length_ang": 1.838, "bond_order": 0.73, "charge": -0.53, "hydrogen_bonds_accepted": 0, "angle_from_the_leaving_atom": 168}, {"atoms": "Ti6–F9", "group": "F", "length_ang": 1.858, "bond_order": 0.67, "charge": -0.54, "hydrogen_bonds_accepted": 1, "angle_from_the_leaving_atom": 84}, {"atoms": "Ti6–F10", "group": "FH", "length_ang": 2.196, "bond_order": 0.23, "charge": -0.53, "hydrogen_bonds_accepted": 0, "angle_from_the_leaving_atom": 87}, {"atoms": "Ti6–O12", "group": "OH", "length_ang": 1.798, "bond_order": 1.08, "charge": -0.73, "hydrogen_bonds_accepted": 0, "angle_from_the_leaving_atom": 93}], "other_changing_bonds": [{"atoms": "F10–H25", "length_ang": 1.097, "bond_order": 0.43}, {"atoms": "O14–H25", "length_ang": 1.246, "bond_order": 0.37}]}, {"point": "intermediate 2", "what": "an intermediate with the bond whole, and a new group other than water on the metal", "molecules": "Ti₂H₁₂NO₆F₄⁺ + H₂O", "free_energy_at_25_C_kJ_per_mol": {"ωB97M-V": -138.4, "PBE0-D3(BJ)": -100.8, "r²SCAN-D4": -116.5, "LC-ωPBE-D3(BJ)": -131.0, "ωB97M-V in C-PCM": -140.6}, "energy_without_thermal_terms_by_ωB97M-V_kJ_per_mol": -235.4, "centre": "Ti6", "centre's_charge": 1.64, "centre's_neighbours": [{"atoms": "Ti6–N5", "group": "NH₂(Ti), which leaves", "length_ang": 2.054, "bond_order": 0.63, "charge": -0.9, "hydrogen_bonds_accepted": 0}, {"atoms": "Ti6–F7", "group": "F", "length_ang": 1.855, "bond_order": 0.68, "charge": -0.53, "hydrogen_bonds_accepted": 1, "angle_from_the_leaving_atom": 87}, {"atoms": "Ti6–F8", "group": "F", "length_ang": 1.819, "bond_order": 0.78, "charge": -0.51, "hydrogen_bonds_accepted": 0, "angle_from_the_leaving_atom": 96}, {"atoms": "Ti6–F9", "group": "F", "length_ang": 1.871, "bond_order": 0.64, "charge": -0.54, "hydrogen_bonds_accepted": 1, "angle_from_the_leaving_atom": 85}, {"atoms": "Ti6–F10", "group": "F", "length_ang": 1.866, "bond_order": 0.64, "charge": -0.54, "hydrogen_bonds_accepted": 1, "angle_from_the_leaving_atom": 104}, {"atoms": "Ti6–O12", "group": "OH₂", "length_ang": 2.186, "bond_order": 0.29, "charge": -0.7, "hydrogen_bonds_accepted": 0, "angle_from_the_leaving_atom": 176}]}, {"point": "saddle 3", "what": "Between the two ends of its descents, Ti6–N5 breaks and H23 moves from O12 to O3.", "unstable_mode_per_cm": "63i", "that_mode_mostly_changes": ["N5–Ti6"], "free_energy_at_25_C_kJ_per_mol": {"ωB97M-V": -92.6, "PBE0-D3(BJ)": -62.9, "r²SCAN-D4": -84.0, "LC-ωPBE-D3(BJ)": -81.3, "ωB97M-V in C-PCM": -105.9}, "energy_without_thermal_terms_by_ωB97M-V_kJ_per_mol": -181.4, "centre": "Ti6", "centre's_charge": 1.66, "centre's_neighbours": [{"atoms": "Ti6–N5", "group": "NH₂(Ti), which leaves", "length_ang": 2.859, "bond_order": 0.09, "charge": -0.82, "hydrogen_bonds_accepted": 0}, {"atoms": "Ti6–F7", "group": "F", "length_ang": 1.846, "bond_order": 0.69, "charge": -0.55, "hydrogen_bonds_accepted": 0, "angle_from_the_leaving_atom": 72}, {"atoms": "Ti6–F8", "group": "F", "length_ang": 1.832, "bond_order": 0.73, "charge": -0.54, "hydrogen_bonds_accepted": 0, "angle_from_the_leaving_atom": 81}, {"atoms": "Ti6–F9", "group": "F", "length_ang": 1.789, "bond_order": 0.85, "charge": -0.47, "hydrogen_bonds_accepted": 0, "angle_from_the_leaving_atom": 174}, {"atoms": "Ti6–F10", "group": "F", "length_ang": 1.88, "bond_order": 0.61, "charge": -0.55, "hydrogen_bonds_accepted": 1, "angle_from_the_leaving_atom": 82}, {"atoms": "Ti6–O12", "group": "OH", "length_ang": 1.907, "bond_order": 0.72, "charge": -0.8, "hydrogen_bonds_accepted": 1, "angle_from_the_leaving_atom": 82}], "other_changing_bonds": [{"atoms": "O3–H23", "length_ang": 1.034, "bond_order": 0.63}, {"atoms": "O12–H23", "length_ang": 1.497, "bond_order": 0.2}]}, {"point": "the products' complex", "molecules": "TiH₁₀NO₅⁺ + TiH₄O₂F₄", "free_energy_at_25_C_kJ_per_mol": {"ωB97M-V": -210.8, "PBE0-D3(BJ)": -178.3, "r²SCAN-D4": -203.2, "LC-ωPBE-D3(BJ)": -202.7, "ωB97M-V in C-PCM": -231.7}, "energy_without_thermal_terms_by_ωB97M-V_kJ_per_mol": -300.3, "centre": "Ti6", "centre's_charge": 1.66, "centre's_neighbours": [{"atoms": "Ti6–N5", "group": "NH₃(Ti), which leaves", "length_ang": 6.354, "bond_order": 0, "charge": -0.78, "hydrogen_bonds_accepted": 0}, {"atoms": "Ti6–F7", "group": "F", "length_ang": 1.804, "bond_order": 0.81, "charge": -0.49, "hydrogen_bonds_accepted": 0}, {"atoms": "Ti6–F8", "group": "F", "length_ang": 1.823, "bond_order": 0.76, "charge": -0.52, "hydrogen_bonds_accepted": 0}, {"atoms": "Ti6–F9", "group": "F", "length_ang": 1.805, "bond_order": 0.81, "charge": -0.49, "hydrogen_bonds_accepted": 0}, {"atoms": "Ti6–F10", "group": "F", "length_ang": 1.875, "bond_order": 0.61, "charge": -0.54, "hydrogen_bonds_accepted": 1}, {"atoms": "Ti6–O12", "group": "OH₂", "length_ang": 2.147, "bond_order": 0.33, "charge": -0.72, "hydrogen_bonds_accepted": 0}, {"atoms": "Ti6–O14", "group": "OH₂", "length_ang": 2.081, "bond_order": 0.4, "charge": -0.7, "hydrogen_bonds_accepted": 0}]}], "barrier": {"at_25_C_kJ_per_mol": {"ωB97M-V": 45.8, "PBE0-D3(BJ)": 37.9, "r²SCAN-D4": 32.5, "LC-ωPBE-D3(BJ)": 49.7, "ωB97M-V in C-PCM": 34.7}, "range_over_the_methods_kJ_per_mol": 17.2, "that_range_as_percent_of_ωB97M-V's_barrier": 38, "by_ωB97M-V_it_runs": "from intermediate 2 to saddle 3", "its_parts_by_ωB97M-V_kJ_per_mol": {"energy_in_a_vacuum": 126.8, "the_continuum": -72.8, "zero_point_energy": -8.3, "thermal_enthalpy": -1.6, "minus_T_times_entropy": 1.7}, "the_same_rise_by_the_structures'_B3LYP-D4_kJ_per_mol": 28.3}, "rates": [{"celsius": 25, "barrier_by_ωB97M-V_kJ_per_mol": 45.8, "log10_of_the_rate_per_second_with_1_mol_per_L_of_etchant_with_its_parts_together": {"ωB97M-V": 4.8, "PBE0-D3(BJ)": 6.2, "r²SCAN-D4": 7.1, "LC-ωPBE-D3(BJ)": 4.1, "ωB97M-V in C-PCM": 6.7}}, {"celsius": 80, "barrier_by_ωB97M-V_kJ_per_mol": 46.4, "log10_of_the_rate_per_second_with_1_mol_per_L_of_etchant_with_its_parts_together": {"ωB97M-V": 6.0, "PBE0-D3(BJ)": 7.2, "r²SCAN-D4": 8.0, "LC-ωPBE-D3(BJ)": 5.4, "ωB97M-V in C-PCM": 7.6}}], "another_path": {"mechanism": "binding first: the metal takes a new group, beside its waters or in place of one, and the bond breaks afterwards", "points": ["the reactants' complex", {"point": "saddle 4", "what": "Between the two ends of its descents, Ti6–F10 forms and H25 moves from F10 to O14.", "unstable_mode_per_cm": "49i", "that_mode_mostly_changes": ["Ti6–F10"], "free_energy_at_25_C_kJ_per_mol": {"ωB97M-V": -68.1, "PBE0-D3(BJ)": -41.4, "r²SCAN-D4": -57.1, "LC-ωPBE-D3(BJ)": -60.3, "ωB97M-V in C-PCM": -78.5}, "energy_without_thermal_terms_by_ωB97M-V_kJ_per_mol": -155.7, "centre": "Ti6", "centre's_charge": 1.65, "centre's_neighbours": [{"atoms": "Ti6–N5", "group": "NH₂(Ti), which leaves", "length_ang": 2.161, "bond_order": 0.43, "charge": -0.91, "hydrogen_bonds_accepted": 0}, {"atoms": "Ti6–F7", "group": "F", "length_ang": 1.786, "bond_order": 0.85, "charge": -0.47, "hydrogen_bonds_accepted": 0, "angle_from_the_leaving_atom": 92}, {"atoms": "Ti6–F8", "group": "F", "length_ang": 1.828, "bond_order": 0.76, "charge": -0.52, "hydrogen_bonds_accepted": 0, "angle_from_the_leaving_atom": 170}, {"atoms": "Ti6–F9", "group": "F", "length_ang": 1.817, "bond_order": 0.75, "charge": -0.52, "hydrogen_bonds_accepted": 0, "angle_from_the_leaving_atom": 85}, {"atoms": "Ti6–F10", "group": "FH", "length_ang": 2.854, "bond_order": 0.06, "charge": -0.55, "hydrogen_bonds_accepted": 0, "angle_from_the_leaving_atom": 94}, {"atoms": "Ti6–O12", "group": "OH", "length_ang": 1.87, "bond_order": 0.8, "charge": -0.79, "hydrogen_bonds_accepted": 1, "angle_from_the_leaving_atom": 83}], "other_changing_bonds": [{"atoms": "F10–H25", "length_ang": 0.99, "bond_order": 0.59}, {"atoms": "O14–H25", "length_ang": 1.474, "bond_order": 0.2}]}, "intermediate 2", "saddle 3", "the products' complex"], "barrier_at_25_C_kJ_per_mol": {"ωB97M-V": 45.8, "PBE0-D3(BJ)": 37.9, "r²SCAN-D4": 32.5, "LC-ωPBE-D3(BJ)": 49.7, "ωB97M-V in C-PCM": 34.7}}, "net_reaction": {"about": "That bond's reaction with the neutral reagent, between separate molecules in the continuum with no explicit water, each at 1 mol/L but for water, which is pure. The form of [NH2][Ti]([OH])([OH])[OH] that is used has NH₃(Ti) and O(Ti) in place of the named form's NH₂(Ti) and OH(Ti), since none was found that is clearly lower by ωB97M-V. Against eight measured equilibria, ωB97M-V's net reactions are 28 kJ/mol (109%) too favourable for the four in which HF replaces a borate's OH, and 6 (47%) off on average for the rest. Against the NBS tables (Wagman et al., J. Phys. Chem. Ref. Data 11, Suppl. 2, 1982), ωB97M-V in SMD hydrates a lone HF 14 kJ/mol (43%) too weakly, and a water 4 kJ/mol (16%) too strongly, which by itself makes the side with HF too high.", "smiles": "F + [OH][Ti]([OH])([OH])[NH][Ti]([F])([F])[F] >> [F][Ti]([F])([F])[F] + [NH2][Ti]([OH])([OH])[OH]", "free_energy_at_25_C_kJ_per_mol": {"ωB97M-V": -110.4, "PBE0-D3(BJ)": -105.6, "r²SCAN-D4": -114.2, "LC-ωPBE-D3(BJ)": -122.1, "CCSD(T)": -123.9, "ωB97M-V in C-PCM": -97.8}, "energy_without_thermal_terms_by_ωB97M-V_kJ_per_mol": -115.9}, "other_saddles_or_held_points": {"about": "These are the structures' own B3LYP-D4 energies, with no thermal terms, above the reactants' complex. None is on the paths above.", "list": [{"between": ["the reactants' complex", "a side reaction's product"], "is_a_saddle": true, "energy_kJ_per_mol": 34.7, "changing_bonds_ang": ["Ti–F 3.25", "F–H 0.98", "O–H 1.50"]}, {"between": ["intermediate 2", "a side reaction's product"], "is_a_saddle": true, "energy_kJ_per_mol": 43.7, "changing_bonds_ang": ["Ti–F 2.79", "F–H 1.02", "O–H 1.40"]}]}, "starts_in_the_search": 10375, "series": ["MF₃–NHM(OH)₃, in which what changes is the element M", "TiF₃–NHTi(OH)₃ with each etchant"], "structures_ang": {"the separate cluster": ["O 1.123 1.257 -0.758", "Ti 0.406 -0.355 -1.121", "O -0.758 -0.428 -2.504", "O 1.654 -1.646 -1.383", "N -0.569 -0.708 0.527", "Ti -0.622 0.448 1.946", "F 1.032 0.622 2.633", "F -1.730 -0.245 3.158", "F -1.200 2.061 1.407", "H 0.754 2.136 -0.943", "H -1.556 0.119 -2.603", "H 2.529 -1.652 -0.960", "H -1.063 -1.608 0.599"], "the reactants' complex": ["O 0.641 -0.546 1.979", "Ti -0.581 -0.360 0.897", "O -2.629 0.064 -0.487", "O -0.179 -1.665 -0.506", "N 0.231 1.175 -0.304", "Ti 2.194 1.418 -1.052", "F 2.529 2.833 0.007", "F 1.611 2.373 -2.457", "F 3.848 1.037 -1.709", "F -1.944 -2.117 -2.101", "O 1.652 -0.406 -1.951", "O 2.812 0.196 0.602", "O -1.628 1.149 1.998", "O -1.955 -1.736 1.801", "H -2.284 1.714 1.556", "H 2.112 -0.089 1.247", "H 0.283 -2.472 -0.223", "H 0.066 2.054 0.201", "H -2.679 -0.637 -1.165", "H -1.991 -1.766 2.772", "H 2.366 -0.994 -2.246", "H -0.385 1.226 -1.125", "H -3.468 0.015 -0.004", "H 3.574 0.507 1.118", "H -1.177 -1.979 -1.449", "H -1.114 1.725 2.588", "H -2.875 -1.754 1.488", "H 0.972 -0.967 -1.474"], "saddle 1": ["O -2.429 0.213 0.114", "Ti -0.516 1.067 -0.020", "O -1.018 1.370 -2.237", "O 1.309 1.786 -0.557", "N 0.053 -0.856 -0.579", "Ti 0.122 -2.519 0.766", "F -1.710 -2.216 0.904", "F 0.076 -3.586 2.262", "F 1.785 -1.853 1.185", "F -0.184 -0.843 3.167", "O 3.116 0.556 0.797", "O 0.326 -3.749 -0.505", "O -1.465 2.942 -0.018", "O -0.178 1.025 1.597", "H -1.744 3.321 0.832", "H 1.535 1.847 -1.500", "H 2.095 1.355 -0.065", "H -0.558 -1.141 -1.353", "H -1.021 2.263 -2.618", "H -2.965 0.201 -0.698", "H 3.956 0.386 0.342", "H 0.992 -0.789 -0.984", "H -0.595 0.804 -2.903", "H 0.978 -3.734 -1.227", "H -0.173 -0.040 2.588", "H -2.109 3.232 -0.686", "H -2.396 -0.716 0.448", "H 2.718 -0.327 0.949"], "intermediate 1": ["O -2.418 0.307 -0.021", "Ti -0.505 1.059 -0.452", "O -1.422 2.777 -1.212", "O 1.366 1.477 -1.144", "N 0.050 -0.925 -0.207", "Ti 0.077 -2.073 1.634", "F -1.751 -1.687 1.633", "F 0.081 -2.557 3.406", "F 1.882 -1.662 1.628", "F 0.111 0.075 2.848", "O 3.124 0.601 0.534", "O 0.064 -3.670 0.838", "O -0.948 0.485 -2.620", "O -0.203 1.652 1.070", "H -0.872 1.152 -3.322", "H 2.113 1.190 -0.508", "H 1.608 1.186 -2.040", "H -0.561 -1.476 -0.821", "H -2.029 2.808 -1.971", "H -2.950 -0.009 -0.772", "H 2.720 -0.183 0.963", "H 0.990 -1.034 -0.601", "H -1.682 3.488 -0.601", "H 0.825 -4.254 0.675", "H -0.006 0.807 2.158", "H -0.567 -0.328 -2.990", "H -2.387 -0.431 0.636", "H 3.290 1.228 1.256"], "saddle 2": ["O -1.897 1.485 -0.106", "Ti -0.881 -0.175 -0.883", "O 0.053 -1.934 -1.281", "O -2.350 -1.428 0.276", "N 0.161 -0.040 0.881", "Ti 1.608 1.527 1.421", "F 0.106 2.637 1.234", "F 2.811 2.915 1.479", "F 2.871 0.218 1.044", "F 1.811 1.914 -0.731", "O -2.425 -0.405 -2.266", "O 1.445 1.200 3.181", "O 2.598 -1.627 -1.040", "O 0.146 0.726 -1.861", "H -2.668 1.309 0.461", "H -2.941 -2.058 -0.168", "H -2.079 -1.858 1.104", "H 0.666 -0.920 1.026", "H -0.246 -2.732 -0.813", "H -1.295 2.084 0.403", "H -2.433 0.139 -3.072", "H -0.522 0.007 1.645", "H 1.075 -1.894 -1.217", "H 0.811 1.597 3.801", "H 1.063 1.386 -1.335", "H 3.107 -2.425 -0.826", "H 2.753 -1.009 -0.295", "H -3.347 -0.639 -2.064"], "intermediate 2": ["O 0.764 0.615 3.101", "Ti 0.249 -0.236 1.811", "O -0.670 -1.811 0.357", "O 2.051 -1.060 1.103", "N 0.588 1.197 0.244", "Ti 0.820 0.837 -1.765", "F -0.914 1.463 -1.970", "F 1.586 2.437 -2.169", "F 2.458 0.074 -1.278", "F 0.172 -0.898 -1.997", "O -2.943 0.465 -0.399", "O 1.139 0.578 -3.912", "O -0.008 -1.991 2.958", "O -1.705 0.338 1.858", "H 0.440 -2.102 3.812", "H 2.816 -1.031 1.701", "H 2.364 -0.755 0.217", "H 1.450 1.668 0.545", "H -1.636 -1.890 0.376", "H -1.963 1.079 2.430", "H -3.713 1.055 -0.412", "H -0.155 1.895 0.354", "H -0.440 -1.612 -0.576", "H 0.612 -0.071 -4.406", "H 1.236 1.359 -4.482", "H -0.056 -2.863 2.532", "H -2.243 0.401 0.991", "H -2.299 0.859 -1.025"], "saddle 3": ["O 2.520 0.111 0.439", "Ti 0.520 -0.108 -0.356", "O 0.354 -1.551 1.073", "O 0.079 1.124 1.375", "N -1.303 0.139 -0.792", "Ti -3.273 -0.833 1.036", "F -3.800 0.840 0.463", "F -3.918 -1.566 -0.513", "F -4.601 -1.287 2.146", "F -2.149 0.019 2.279", "O 3.710 1.753 -1.374", "O -2.054 -2.294 1.167", "O 1.051 1.679 -1.285", "O 0.981 -1.225 -1.626", "H 3.154 0.632 -0.113", "H 2.018 1.837 -1.465", "H -0.734 0.818 1.846", "H -1.811 0.999 -0.576", "H 0.981 -2.291 1.032", "H -0.039 2.072 1.203", "H 4.190 1.405 -2.143", "H -1.685 -0.286 -1.640", "H -0.601 -1.937 1.159", "H -2.191 -3.014 0.530", "H 1.306 -2.041 -2.032", "H 0.545 1.966 -2.062", "H 4.183 2.558 -1.109", "H 2.569 0.482 1.336"], "the products' complex": ["O -0.517 -0.455 -1.643", "Ti -1.363 -0.644 0.016", "O -3.109 -0.569 -0.398", "O -1.069 1.053 0.665", "N -1.910 -1.430 2.003", "Ti 2.783 1.821 -0.784", "F 3.992 1.455 -2.073", "F 2.571 3.560 -1.291", "F 3.964 2.120 0.549", "F 2.536 -0.005 -0.439", "O 0.556 -1.261 0.757", "O 1.328 2.169 0.755", "O -1.430 -2.822 -0.425", "O 1.100 1.534 -1.974", "H -0.259 -1.215 -2.189", "H -2.007 -3.074 -1.165", "H -1.793 1.682 0.816", "H -1.884 -2.453 2.033", "H -3.935 -0.740 0.079", "H 0.769 -1.289 1.703", "H -1.303 -1.091 2.755", "H -2.863 -1.151 2.251", "H 1.636 2.070 1.670", "H 0.420 1.746 0.710", "H 0.466 0.750 -1.854", "H -0.575 -3.251 -0.593", "H 0.577 2.305 -2.245", "H 1.319 -0.814 0.312"], "saddle 4": ["O -1.245 -0.020 -0.160", "Ti 0.462 0.518 0.910", "O -0.998 1.507 2.165", "O 1.875 1.298 1.638", "N 1.433 -0.347 -0.680", "Ti 1.299 -2.426 -1.252", "F 2.356 -2.164 -2.667", "F 0.953 -4.199 -1.526", "F 2.356 -2.715 0.197", "F -0.336 -3.126 0.980", "O -2.288 2.275 -1.181", "O -0.447 -1.937 -1.710", "O 0.209 2.329 -0.202", "O 0.290 -0.974 1.994", "H 0.565 3.155 0.163", "H 2.457 2.071 1.563", "H 0.822 -1.078 2.802", "H 1.169 0.190 -1.514", "H -1.644 0.926 2.601", "H -1.789 0.682 -0.592", "H -2.453 2.390 -2.131", "H 2.434 -0.171 -0.540", "H -1.507 2.237 1.776", "H -1.080 -2.645 -1.915", "H -0.117 -2.276 1.437", "H -0.679 2.524 -0.599", "H -1.079 -0.756 -0.825", "H -3.019 2.730 -0.732"]}, "run_times": ["search by a learned potential (OrbMol-v2) plus a model of solvation (28 atoms): 839 s on 32 vCPUs (AMD EPYC).", "convergence of saddles, with the descents to their ends, by B3LYP-D4 in C-PCM water, in PySCF, 10 runs (28 atoms): 700 to 3,939 s each on 16 vCPUs (AMD EPYC, Intel Xeon).", "relaxation of the lowest candidates by B3LYP-D4 in C-PCM water, in PySCF, 11 runs (28 atoms): 72 to 982 s each on 16 vCPUs (AMD EPYC, Intel Xeon).", "search by a learned potential (OrbMol-v2) plus a model of solvation, 7 runs (10 to 28 atoms): 38 to 2,320 s each on 16 vCPUs (AMD EPYC, Intel Xeon).", "vibrations by B3LYP-D4 in C-PCM water, in PySCF, 12 runs (28 atoms): 960 to 1,820 s each on 32 vCPUs (AMD EPYC, Intel Xeon).", "def2-TZVPD single points in PySCF, in four functionals in SMD water, and in ωB97M-V also in C-PCM and a vacuum, 20 runs (28 atoms): 789 to 1,603 s each on 8 vCPUs (AMD EPYC, Intel Xeon).", "relaxation of the lowest candidates by B3LYP-D4 in C-PCM water, in PySCF (13 atoms): 367 s on 8 vCPUs (AMD EPYC).", "vibrations by B3LYP-D4 in C-PCM water, in PySCF (13 atoms): 212 s on 16 vCPUs (AMD EPYC).", "relaxation of the lowest candidates by B3LYP-D4 in C-PCM water, in PySCF, 8 runs (2 to 15 atoms): 12 to 165 s each on 4 vCPUs (AMD EPYC, Intel Xeon).", "vibrations by B3LYP-D4 in C-PCM water, in PySCF, 4 runs (2 to 15 atoms): 7 to 311 s each on 4 vCPUs (AMD EPYC, Intel Xeon).", "search by a learned potential (OrbMol-v2) plus a model of solvation, 3 runs (2 to 10 atoms): 11 to 238 s each on 4 vCPUs (AMD EPYC).", "def2-TZVPD single points in PySCF, in four functionals in SMD water, and in ωB97M-V also in C-PCM and a vacuum, 5 runs (2 to 15 atoms): 11 to 546 s each on 4 vCPUs (AMD EPYC)."]}